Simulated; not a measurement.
{"formula": "CoRuZnGa", "space_group": "I-4m2", "property": "magnetic ground state among collinear orders", "method": {"name": "r²SCAN", "program": "dft", "known_error": "On metals of V to Ni other than oxides and halides in our tests, it told rightly whether a magnet has a net moment or is an antiferromagnet in 82 of 96, made strong magnets' net moments 14% too large on average, and gave moments to 13 of 22 that have no magnetic order. Its competing phases and elements may have used any of our builds. Put on one zero, their energies agreed within 0.13 meV per atom in nine of ten, but about one magnetic run in fifty ended in another state."}, "notes": ["The moments are spins alone, and a site's is that within a sphere whose radius is about 0.4 of its atom's shortest bond.", "r²SCAN puts the magnetic metals Cr, Fe and Co too low in energy beside many of their compounds, so one that has been made can seem unstable, most of all where that element is among its competing phases.", "Plain r²SCAN's moments in the antiferromagnetic metals that we tested were about right where the measured ones are large, but 1 to 2 μB too high where those are about 2 μB or less. Plain r²SCAN also gives moments, small or large, to many metals that have no magnetic order."], "caution": "Some of these results are doubtful; see the notes after them.", "structure": {"cell": {"a": 3.979, "c": 6.559}, "sites": [["Co", "2a", 0, 0, 0], ["Ru", "2b", 0, 0, 0.5], ["Zn", "2c", 0, 0.5, 0.25], ["Ga", "2d", 0, 0.5, 0.75]], "relaxed_in": "r²SCAN", "starting_structure": "a calculated one from the Alexandria database"}, "values": {"magnetic_order": "antiferromagnetic", "kind_of_order_is_decided_in_this_method": true, "net_moment_μB_per_formula_unit": 0.0, "site_moments_μB": {"Co": [1.68, -1.68], "Ru": [0.07, -0.07]}, "list_of_orders_from_another_structure_or_filling": [{"order": "spins opposed in half of the Co–Co pairs at 4.15 Å and all at 5.87 Å (1.3 μB on Co)", "energy_meV_per_magnetic_atom": -106}, {"order": "spins opposed in 2/3 of the Co–Co pairs at 4.15 Å and 1/3 at 5.87 Å", "energy_meV_per_magnetic_atom": -72}, {"order": "the ground state's order (spins opposed in 2/3 of the Co–Co pairs at 4.15 Å and none at 5.87 Å)", "energy_meV_per_magnetic_atom": -42}, {"order": "parallel spins (1.0 μB on Co)", "energy_meV_per_magnetic_atom": 0}]}, "ground_state": {"method": "r²SCAN", "program": "dft", "energy_above_hull_meV_per_atom": 111}, "notes_on_the_results": {"notes": ["By their coarse meshes of k-points, the list's energies can be several meV off.", "The crystal's relaxation began in space group F-43m with 4 atoms in the primitive cell, and didn't keep that symmetry.", "Spins are parallel out to 3.98 Å, and opposed in all of the Co–Co pairs at 4.32 Å and in none at 5.63 Å. The spins form alternating (001) layers, 3.3 Å apart. In the usual cubic axes of the undistorted crystal, they are (100) layers.", "This is the lowest state found from five collinear starts. The list's distances and energies, per Co, are from rougher runs with fewer k-points, on the structure to which parallel spins first relaxed. With the two compared states relaxed and with the full k-points, this state lies 15.7 meV per Co below parallel spins. The order that is lowest in the list ends 17.1 meV per Co above this one. The list leaves out the state without moments, which lies at +37.", "Parallel spins gain 117 meV per Co by a distortion that changes the crystal's symmetry, to which an opposed order led, and the comparison allows for that.", "The list is from before parallel spins gained 117 meV per Co, so its differences hold much of that gain, and aren't couplings of the spins."]}}